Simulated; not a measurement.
{"formula": "Ti6ZnBi2", "space_group": "P-62m", "property": "orbital make-up of the electronic states", "method": {"name": "r²SCAN, with Löwdin's projections of the states", "program": "our DFT code", "known_error": "In our tests on 61 crystals, our DFT code and VASP agreed within 0.05 eV on a centre and 1 point on a share nine times in ten, but another choice of orbitals often changes a share by 10 to 60% of itself, and typically moves a centre by 0.1 eV, or by 0.3 for an early metal's d and 0.7 for a metal's p."}, "notes": ["Our DFT code projects the states on free atoms' orbitals, made orthogonal by Löwdin's method, and our own script averages over energy, so counts and shares are approximate.", "A shell's centre is the mean energy of the middle 80% of its filled states, over all its element's atoms, and its marks are the means around their 10% and 90% points. Its count includes its share of the bonds, so a formally empty shell has one too.", "In our tests against measurement (in arXiv:1505.05245 and arXiv:2007.11150), r²SCAN put the d states of Zn and Cd 1.6 to 3.2 eV too high.", "Energies are from the Fermi level, and states are counted down to −17 eV. A shell may have gaps between its marks, so its centre is a mean and needn't be a level. Weight in a distant band can pull a mark far out, and the centre too.", "Densities of states are of both spins, and are converged to about 5%, except beside narrow peaks and in dips. Those at the Fermi level are averaged over about 0.1 eV, so beside a steep edge they take in its tail.", "The rest of the states lies in shells that aren't named, such as most elements' outer s, or in no orbital, as between the atoms. Most metals' empty p shells aren't projected on, so their neighbours' counts and shares take in part of that weight.", "These states are calculated without spin–orbit coupling, which would split Bi 6p."], "caution": "The crystal's structure or ground state is in some doubt; see the notes after the results.", "structure": {"cell": {"a": 7.249, "c": 3.726}, "sites": [["Ti", "3f", 0.3849, 0, 0], ["Ti", "3g", 0.7672, 0, 0.5], ["Zn", "1a", 0, 0, 0], ["Bi", "2d", "1/3", "2/3", 0.5]], "relaxed_in": "r²SCAN", "starting_structure": "a calculated one from the Open Quantum Materials Database"}, "values": {"filled_shells": {"Ti 3d": {"electrons_per_atom": 3.0, "centre_eV": -1.2, "lower_mark_eV": -3.9, "upper_mark_eV": -0.3}, "Zn 3d": {"electrons_per_atom": 9.9, "centre_eV": -7.26, "lower_mark_eV": -7.4, "upper_mark_eV": -7.2}, "Bi 6s": {"electrons_per_atom": 1.6, "centre_eV": -11.88, "lower_mark_eV": -12.5, "upper_mark_eV": -9.4}, "Bi 6p": {"electrons_per_atom": 3.8, "centre_eV": -3.58, "lower_mark_eV": -5.1, "upper_mark_eV": -1.7}}, "states_at_the_fermi_level_per_eV_per_atom": 0.61, "mean_states_per_eV_per_atom_in_ranges_from_the_fermi_level": {"−1.5 to 0 eV": 1.09, "−0.3 to 0 eV": 0.85, "0 to 0.3 eV": 0.51, "0 to 1.5 eV": 0.96}, "shares_at_the_fermi_level_percent": {"Ti 3d": 92, "Bi 6p": 2, "Zn 3d": 1, "the rest": 5}, "states_at_the_fermi_level_per_eV_per_atom_of_its_element": {"Ti 3d": 0.85, "Zn 3d": 0.036, "Bi 6s": 0.003, "Bi 6p": 0.062}}, "ground_state": {"method": "r²SCAN", "program": "our DFT code", "energy_above_hull_meV_per_atom": 36, "magnetic_order": "antiferromagnetic", "kind_of_order_is_decided_in_this_method": false}, "notes_on_the_results": {"notes": ["Within 1.5 eV of the Fermi level the density of states, per eV and atom and averaged over about 0.1 eV, is highest (2.15) at −0.80 eV. It stays above half of that from −0.97 to −0.43 eV. Within 1.5 eV of the Fermi level it is lowest (0.37) at −1.20 eV.", "The remaining notes are on the crystal's structure and ground state.", "The magnetic order is undecided, since the lowest states are too close to rank with confidence. DFT often gives a metal weak moments that the real one lacks, so this one's may not be real."]}, "run_times": {"this_property": ["Our DFT code, r²SCAN single point with density of states (18 atoms, 150 k-points, 972-point k-mesh for the density of states, spin-polarised): 3.3 min on 16 vCPUs (AMD EPYC)."]}}